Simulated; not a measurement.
{"formula": "TiO2", "space_group": "P4_2/mnm", "property": "relaxed structure and ground state", "method": {"name": "AM05", "program": "VASP 6.6.1", "in_general": "The crystal is relaxed with density functional theory in VASP, a plane-wave PAW code, using AM05, a GGA functional, with spin. DFT starts from a learned potential's guess (PET-MAD or PET-OMat) where that lies near the starting structure, and from the starting structure too where the guess goes far. A few collinear magnetic orders are tried wherever a moment survives, and the relaxation keeps the starting symmetry unless such an order lowers it. All this is at 0 K, for perfectly ordered crystals, without zero-point energy, spin–orbit coupling, a Hubbard U or long-range dispersion forces. VASP gives the energies, forces and stresses, and our own optimiser moves the atoms and the cell, with the stress corrected for the finite cutoff."}, "structure": {"cell": {"a": 4.598, "c": 2.937}, "sites": [["Ti", "2a", 0, 0, 0], ["O", "4f", 0.3047, 0.3047, 0]], "relaxed_in": "AM05", "starting_structure": "a measured one from the Crystallography Open Database", "before_relaxation": {"space_group": "P4_2/mnm", "cell": {"a": 4.592, "c": 2.957}, "sites": [["Ti", "2a", 0, 0, 0], ["O", "4f", 0.305, 0.305, 0]]}}, "values": {"volume_Å3_per_atom": 10.35, "density_g_per_cm3": 4.27, "band_gap_eV": 1.86, "least_direct_gap_eV": 1.86, "magnetic_order": "none"}, "measured": ["Measured at 300 K: a = 4.592 Å and c = 2.957 Å (Swope et al., American Mineralogist 80, 448, 1995; COD 9001681). The relaxed volume is 0.4% smaller. In the measured cell, the relaxed fractional coordinates put every atom within 0.01 Å of its measured place."], "notes_on_the_results": {"notes": ["Relaxed TiO₂: space group P4_2/mnm, 6 atoms in the primitive cell, 10.35 Å³ per atom, 4.27 g/cm³", "Neighbours: Ti has 6 O (4 at 1.94 and 2 at 1.98 Å) [TiO₆ octahedron, angles 82 to 98°]. O has 3 Ti (2 at 1.94 and 1 at 1.98 Å). The shortest Ti–Ti distance is 2.94 Å.", "Elemental O couldn't be calculated in AM05, so there is no formation energy.", "Magnetism: no moments survive from a start with parallel spins.", "Band gap (AM05): 1.86 eV, direct, at Γ."]}, "run_times": {"this_calculation": ["VASP, AM05 single point, 2 runs (6 atoms): 15 s (300 k-points) and 31 s (72 k-points, spin-polarised, light settings) on 16 vCPUs.", "The learned potential PET-OMat, finite-difference Hessian to precondition DFT's relaxation (6 atoms): 11 s on 4 vCPUs (AMD EPYC).", "VASP, AM05 relaxation (6 atoms, 72 k-points, 3 steps): 34 s on 16 vCPUs (AMD EPYC).", "VASP, AM05 single point with band energies (6 atoms, 144 k-points, bands at 119 k-points): 41 s on 16 vCPUs (Intel Xeon).", "Together these used 33 vCPU-minutes."]}}